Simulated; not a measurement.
{"molecule": "B(tBu)Cl2", "what": "The cross section and rate for the ionisation of (tert-butyl)dichloroborane by electrons, with its polarisability, in the gas", "formula": "C4H9BCl2", "ligands": {"tBu": "tert-butyl"}, "about": "Each species is calculated as one molecule in vacuum, in its lowest form found. Molecules are chosen to fill series, and some have never been made.", "series": ["The ions of M(tBu)Cl2, in the gas", "The ions of BCl2X, in the gas", "The ions of B(tBu)X2, in the gas"], "method": {"structure": "The lowest form found of the neutral, a singlet, from starts that the learned potential OrbMol-v2 proposed. It was relaxed in ωB97X-D3(BJ), in PySCF.", "cross_section": "The binary-encounter-Bethe (BEB) model of Kim and Rudd (Phys. Rev. A 50, 3954), a formula with no fitted constant, on the binding and kinetic energies of Hartree–Fock orbitals from PySCF 2.15.1. Those are in def2-TZVP. The level with the largest share (97%) of the orbital that ωB97X-D3(BJ)'s ion lacks is moved to ωB97M-V's vertical ionisation energy, as is any that lies above that, and the others keep Hartree–Fock's energies, which are often too deep. The rates depend strongly on those levels, so they're rougher than the peak. It's the total over all the ions that a collision gives, but leaves out excitation followed by autoionisation. Orbitals of like energies are listed together. Atoms beyond Ne have that basis uncontracted, and SBKJC core potentials, after Huo and Kim (Chem. Phys. Lett. 319, 576). Ionisation from those cores is left out.", "on_G₀W₀'s_levels": "The same sum, on ωB97X-D3(BJ)'s orbitals in that basis, with their binding energies from PySCF's G₀W₀ (density-fitted, by analytic continuation), and with no level moved. Each estimates a band of the photoelectron spectrum, without spin–orbit coupling, though beyond about 20 eV a real band often breaks up into satellites. Levels that DFT puts deeper than 40 eV only keep DFT's energies, and are marked so. A level's make-up is Löwdin's, in the free atoms' orbitals.", "dipole_and_polarisability": "ωB97M-V without its VV10 term, in PySCF, with all electrons in x2c-TZVPPall and diffuse functions. The polarisability is the electronic part alone, from the dipole in small static fields."}, "checks_against_measurements": ["On 13 measured peak cross sections of main-group molecules (etchants, CO2 and halides of Si, Ga, Ge and Sn), BEB on Hartree–Fock's levels is off by a mean of 1.54 Å² (20.6%), and it misses the limits that were set beforehand (20% in values, 50% in their differences, and 85% of those with the right sign). Its mean signed error is -9.8%, and its largest is 3.71 Å². Its differences between related molecules are 38% off, and 10 of the 11 that are clearly not zero have the right sign. On those 13, BEB on G₀W₀'s levels is off by 22.7%, and misses the limits too. On 7 more (alcohols, oxides of nitrogen and C2H2), which are too few to judge, the two are off by 12.5% and 20.6%, or 16.1% and 19.5% with a rough value for SiMe4.", "The rates, and the cross sections away from the peak, aren't checked.", "On 240 measured photoelectron bands up to 20 eV, of 50 small closed-shell molecules with no metal (matched in order), G₀W₀ is off by a mean of 0.24 eV (1.6%) and at most 1.0 eV, which passes the limit of 3% that was set beforehand. On 58 measured first bands of closed shells, many with heavy atoms, G₀W₀ is off by a mean of 0.15 eV (1.3%) and at most 0.5 eV, which passes the limit of 3% that was set beforehand. Radicals' aren't checked.", "On 16 measured polarisabilities (of hydrides, halides, three metallocenes and OsO4), ωB97M-V is off by a mean of 0.31 Å³ (3.6%), which passes the limit of 6% that was set beforehand, as do its trends. It had no case like this one, so this counts as unchecked."], "vertical_ionisation_energy_eV": {"ωB97M-V": 10.56, "PBE0-D3(BJ)": 10.26, "r²SCAN-D4": 10.01, "B2GP-PLYP-D3(BJ)": 10.53, "CCSD(T)": 10.72}, "Hartree–Fock_orbitals_[binding_eV,kinetic_eV,electrons]": [[11.7, 32.5, 2, "moved to the ionisation energy"], [12.1, 26.4, 2], [12.6, 24.6, 2], [12.9, 33.4, 4], [13.8, 24.5, 4], [14.2, 28.3, 2], [14.5, 27.4, 2], [15.1, 25.2, 2], [15.4, 25.2, 2], [16.5, 25.4, 4], [17.1, 23.9, 2], [18.3, 28.4, 2], [21.5, 33.5, 2], [25.5, 34.6, 4], [29.6, 32.3, 2], [29.8, 15.6, 2], [31.2, 17.7, 2], [209.6, 296.8, 2], [305.5, 435.9, 8]], "BEB_cross_section_Å²": {"12 eV": 0.166, "15 eV": 1.52, "20 eV": 5.59, "30 eV": 11.7, "50 eV": 16.8, "70 eV": 17.9, "100 eV": 17.4, "200 eV": 13.7, "500 eV": 7.99, "1000 eV": 4.82}, "its_peak": {"eV": 74, "Å²": 18.0}, "BEB_rate_coefficient_for_Maxwellian_electrons_m³_per_s": {"kT = 2 eV": {"value": 2.2e-16, "with_the_methods'_highest_and_lowest_ionisation_energies": [2.2e-16, 2.6e-16]}, "kT = 3 eV": {"value": 2.4e-15, "with_the_methods'_highest_and_lowest_ionisation_energies": [2.3e-15, 2.6e-15]}, "kT = 5 eV": {"value": 1.9e-14, "with_the_methods'_highest_and_lowest_ionisation_energies": [1.9e-14, 2e-14]}, "kT = 10 eV": {"value": 1.1e-13, "with_the_methods'_highest_and_lowest_ionisation_energies": [1.1e-13, 1.2e-13]}}, "on_G₀W₀'s_levels": {"G₀W₀_levels_[binding_eV,kinetic_eV,electrons,make-up]": [[10.9, 33.2, 2, "41% C 2p, 35% Cl 3p"], [11.5, 26.7, 2, "93% Cl 3p"], [12.0, 25.6, 2, "88% Cl 3p"], [12.1, 33.7, 4, "67% C 2p"], [13.0, 25.1, 4, "60% Cl 3p"], [13.4, 29.0, 2, "56% C 2p, 41% H 1s"], [13.7, 27.9, 2, "47% C 2p, 30% H 1s"], [14.2, 24.9, 2, "48% C 2p, 27% H 1s"], [14.6, 25.6, 2, "43% Cl 3p, 29% C 2p"], [15.4, 25.8, 4, "58% C 2p, 22% H 1s"], [15.9, 24.1, 2, "36% C 2p, 34% Cl 3p"], [16.9, 29.4, 2, "33% C 2p, 31% Cl 3p"], [19.2, 33.9, 2, "31% C 2p, 25% C 2s"], [22.5, 35.4, 4, "48% C 2s, 33% H 1s"], [25.3, 15.7, 2, "78% Cl 3s, 21% B 2p"], [25.5, 33.5, 2, "55% C 2s"], [26.4, 17.5, 2, "65% Cl 3s"], [188.9, 296.4, 2, "99% B 1s", "DFT's"], [279.6, 435.5, 8, "99% C 1s", "DFT's"]], "BEB_cross_section_Å²": {"12 eV": 0.169, "15 eV": 2.17, "20 eV": 6.91, "30 eV": 13.7, "50 eV": 19.1, "70 eV": 20.1, "100 eV": 19.3, "200 eV": 15.1, "500 eV": 8.69, "1000 eV": 5.23}, "its_peak": {"eV": 72, "Å²": 20.1}, "BEB_rate_coefficient_for_Maxwellian_electrons_m³_per_s": {"kT = 2 eV": 2.9e-16, "kT = 3 eV": 3.1e-15, "kT = 5 eV": 2.3e-14, "kT = 10 eV": 1.3e-13}, "agreement": "Its first level, at 10.91 eV, is 3% above ωB97M-V's vertical ionisation energy. Its peak is 12% above that on Hartree–Fock's levels, and its rate at kT = 3 eV is 29% above theirs."}, "in_ωB97M-V": {"dipole_moment_D": 1.43, "mean_polarisability_Å³": 13.5}, "atoms_in_ωB97X-D3(BJ)_Å": "B 0.000 0.000 0.000; C 1.360 -1.877 -1.141; C 0.760 -0.470 -1.299; C 1.862 0.518 -1.713; C -0.337 -0.502 -2.393; H 0.589 -2.624 -0.899; H 2.118 -1.904 -0.341; H 1.849 -2.184 -2.080; H 2.643 0.598 -0.940; H 1.461 1.527 -1.891; H 2.344 0.175 -2.644; H 0.107 -0.824 -3.350; H -1.143 -1.208 -2.139; H -0.785 0.493 -2.547; Cl -0.780 -1.143 1.079; Cl -0.200 1.699 0.389", "run_times": ["ωB97X-D3(BJ) relaxations of a neutral species, with its vibrations, and its single points in four functionals and with spin–orbit coupling, and its ions at that structure, its Hartree–Fock orbitals and its dipole in small fields, in PySCF (16 atoms): 451 s on 8 vCPUs (AMD EPYC).", "ωB97X-D3(BJ) single points of a neutral and its cation, with the neutral's Hartree–Fock orbitals and G0W0 levels, in PySCF (16 atoms): 110 s on 8 vCPUs (AMD EPYC)."]}